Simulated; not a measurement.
{"formula": "VFe4Ir", "space_group": "C2/m", "property": "magnetocrystalline anisotropy and orbital moments", "method": {"name": "r²SCAN with spin–orbit coupling, in the projected form, by second variation, summed by tetrahedra, without the spins' canting", "program": "dft", "known_error": "On 20 ferromagnetic metals in our tests, given their measured structures and orders, it had the measured easy direction for 16 and the anisotropy constant within a factor of two for 10, but another order can reverse its sign. r²SCAN has no unique form for spins that can tilt. On 60 random magnets with small cells, in the DFT code but with smearing, older PAW data and coarser k-meshes, the spin–orbit part in its multicollinear form, which we trust less, differed from the projected form's by a median of 21%, and had the other sign for 6."}, "notes": ["In the calculated order, spins are parallel out to 2.52 Å, and opposed in all of the Fe2–V pairs at 2.55 Å and in all of the Fe1–V pairs at 2.55 Å. An element's sites are numbered as they come in the structure. The real crystal's pattern can be another.", "The anisotropy field is 2K/M, the magnetic hardness is √(K/μ₀M²), and the bound on the energy product is for a coercivity as large as that field.", "With so heavy an element, second variation can be a third off a self-consistent result.", "The anisotropy is for 0 K, and includes the dipolar energy. We haven't tested the orbital moments against measurements.", "The remaining notes are on the crystal's structure and ground state.", "r²SCAN puts the magnetic metals Cr, Fe and Co too low in energy beside many of their compounds, so one that has been made can seem unstable, most of all where that element is among its competing phases.", "r²SCAN can give a metal moments that are too large, or that the real one lacks, and can choose the wrong order."], "values": {"anisotropy_constant_MJ_per_m3": 3.54, "anisotropy_energy_meV_per_magnetic_atom": 0.33, "easy_axis": "[1 0 0.47]", "hard_axis": "[0.01 0 1]", "direction_is_clear_of_the_k_point_error": true, "anisotropy_field_T": 6.0, "magnetic_hardness_parameter": 1.43, "bound_on_the_energy_product_kJ_per_m3": 433, "spin_magnetisation_T": 1.48, "orbital_moments_μB": {"spins along [1 0 0.47]": {"V": -0.009, "Fe1": 0.067, "Fe2": 0.066, "Ir": 0.079}, "spins along b": {"V": -0.032, "Fe1": 0.074, "Fe2": 0.07, "Ir": 0.086}}}, "structure": {"cell": {"a": 9.351, "b": 2.948, "c": 5.761, "beta": 107.99}, "sites": [["V", "2a", 0, 0, 0], ["Fe", "4i", 0.3288, 0, 0.6682], ["Fe", "4i", 0.3294, 0, 0.161], ["Ir", "2c", 0, 0, 0.5]], "relaxed_in": "r²SCAN", "starting_structure": "a calculated one from the Alexandria database"}, "ground_state": {"method": "r²SCAN", "program": "dft", "energy_above_hull_meV_per_atom": 32, "magnetic_order": "ferrimagnetic"}, "notes_on_the_results": {"notes": ["Spin–orbit coupling is added to the collinear state by second variation. In r²SCAN the spin moments within atomic spheres are V −1.72, Fe1 2.89, Fe2 2.79, Ir 0.68 μB. The magnetic atoms are taken to be those of V, Fe1 and Fe2.", "The easiest direction is [1 0 0.47]. Spins along b cost 0.334 meV per magnetic atom more, and along [0.01 0 1], the hardest, 0.651. The barrier between the first two is K = 3.54 MJ/m³, to within about 0.09 from the k-points and how they are summed.", "In meV per magnetic atom, the energy along b less that along [1 0 0.47] is made of +0.361 from spin–orbit coupling in second variation with smearing, +0.007 from removing the smearing and −0.034 from the dipolar fields between the atoms (without a sample's shape). Half the change in each element's spin–orbit energy is V −0.009, Fe −0.093, Ir +0.449. That splits what two elements cause together equally between them, and would add up to the first part if second order were exact.", "Orbital moments are means over a site's atoms, projected on orthogonalised (Löwdin) atomic orbitals, in second variation, and positive where parallel to the atom's spin.", "The dipolar part is summed over the spin density of the run without spin–orbit coupling. It leaves out each atom's field on itself, taking an atom to be all the points that lie nearest to it.", "In its projected form, r²SCAN sees the spin density only along the direction that is being tested, so a tilt of the spins away from that direction has no exchange field. Symmetry lets the spins cant when they lie along some of these directions. The projected form leaves out the energy of that canting, which can exceed the whole anisotropy, and reverse its sign.", "The finest k-mesh has 14,175 points. The directions' energies are summed on it by tetrahedra, which have no smearing but converge more slowly with the k-mesh. The density, the spin and orbital moments and the elements' shares have a Gaussian smearing of 0.1 eV. The PAW data and the cutoff, of 627 eV, are the defaults of the DFT code."]}, "run_times": {"this_property": ["r²SCAN single point (6 atoms, 525 k-points, spin-polarised): 37 s on 4 vCPUs (Intel Xeon).", "NumPy and SciPy, dipolar sum over the spin density: 3 s on 4 vCPUs (Intel Xeon).", "r²SCAN single point with force-theorem magnetic anisotropy, continued from the converged state, 2 runs (6 atoms, 525 k-points, spin-polarised): 6.7 min (4,200-point k-mesh for the non-self-consistent bands) and 17 min (14,175-point k-mesh for the non-self-consistent bands) on 4 vCPUs (Intel Xeon).", "Together these used 97 vCPU-minutes."]}}